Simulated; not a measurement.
{"formula": "AgHgPaBr6", "space_group": "P-31c", "property": "orbital make-up of the electronic states", "method": {"name": "r²SCAN+rVV10, with Löwdin's projections of the states", "program": "our DFT code", "known_error": "In our tests on 61 crystals, our DFT code and VASP agreed within 0.05 eV on a centre and 1 point on a share nine times in ten, but another choice of orbitals often changes a share by 10 to 60% of itself, and typically moves a centre by 0.1 eV, or by 0.3 for an early metal's d and 0.7 for a metal's p."}, "notes": ["Our DFT code projects the states on free atoms' orbitals, made orthogonal by Löwdin's method, and our own script averages over energy, so counts and shares are approximate.", "A shell's centre is the mean energy of the middle 80% of its filled states, over all its element's atoms, and its marks are the means around their 10% and 90% points. Its count includes its share of the bonds, so a formally empty shell has one too.", "In reality the 5f states of Pa are much changed by spin–orbit coupling and by correlation, which are left out, so their figures are only a rough guide.", "The shares of the highest filled and the lowest empty state are means over any states that are degenerate with them. Those within 0.3 eV can differ, since a flatter band nearby can outweigh that state.", "The d shell of Pa is wide enough to take in part of the neighbours' states, so its weight in the filled states can be too high.", "These states are calculated without spin–orbit coupling, which would split Br 4p and Hg 5d.", "The remaining notes are on the crystal's structure and ground state.", "Few compounds of Pa have been made, so a missing competing phase is likelier than usual.", "Where empty 5f levels set the gap, that in r²SCAN+rVV10 can be far narrower than a hybrid functional's, and we haven't tested it against measurement.", "With spin–orbit coupling a gap in r²SCAN+rVV10 is usually too narrow, so it needn't be nearer the real one than the gap without."], "caution": "Some of these results are doubtful; see the notes after them.", "values": {"filled_shells": {"Ag 4d": {"electrons_per_atom": 9.9, "centre_eV": -2.7, "lower_mark_eV": -3.8, "upper_mark_eV": -1.0}, "Hg 5d": {"electrons_per_atom": 10.0, "centre_eV": -4.14, "lower_mark_eV": -4.3, "upper_mark_eV": -3.8}, "Pa 6d": {"electrons_per_atom": 2.6, "centre_eV": null, "lower_mark_eV": null, "upper_mark_eV": -2.4}, "Pa 5f": {"electrons_per_atom": 1.7, "centre_eV": -2.07, "lower_mark_eV": -3.0, "upper_mark_eV": -0.7}, "Br 4p": {"electrons_per_atom": 5.2, "centre_eV": -2.67, "lower_mark_eV": -4.0, "upper_mark_eV": -1.3}}, "shares_within_0.3_eV_of_the_valence_band_top_percent": {"Br 4p": 19, "Pa 5f": 7, "Ag 4d": 5, "Pa 6d": 2, "the rest": 67}, "shares_within_0.3_eV_of_the_conduction_band_bottom_percent": {"Pa 5f": 93, "Br 4p": 5, "the rest": 1}, "shares_of_the_highest_filled_state_percent": {"Br 4p": 28, "Ag 4d": 9, "Pa 5f": 6, "Pa 6d": 2, "the rest": 54}, "shares_of_the_lowest_empty_state_percent": {"Pa 5f": 100}}, "structure": {"cell": {"a": 6.809, "c": 17.364}, "sites": [["Ag", "2c", "1/3", "2/3", 0.25], ["Hg", "2b", 0, 0, 0], ["Pa", "2d", "2/3", "1/3", 0.25], ["Br", "12i", 0.0146, 0.3432, 0.6566]], "relaxed_in": "r²SCAN+rVV10", "starting_structure": "a calculated one from the Alexandria database"}, "ground_state": {"method": "r²SCAN+rVV10", "program": "our DFT code", "energy_above_hull_meV_per_atom": 74, "magnetic_order": "none"}, "notes_on_the_results": {"notes": ["Part of Pa 6d lies far down, among the s bands, which pull its lower mark down to −14.9 eV, and can pull its centre too, which comes out at −5.17 eV, so neither is given as a value.", "Energies are from the valence-band top, and states are counted down to −12 eV, or −17 for Hg 5d, Pa 6d and Br 4p. A shell may have gaps between its marks, so its centre is a mean and needn't be a level. Weight in a distant band can pull a mark far out, and the centre too.", "The rest of the states lies in shells that aren't named, such as most elements' outer s, or in no orbital, as between the atoms. At the valence-band top it is so large that the named shells are a poor description. Most metals' empty p shells aren't projected on, so their neighbours' counts and shares take in part of that weight.", "The remaining notes are on the crystal's structure and ground state.", "The crystal's strongest bonds, judged by their lengths, formed layers before its relaxation, and now form a three-dimensional network."]}, "run_times": {"this_property": ["Our DFT code, r²SCAN+rVV10 single point with density of states (18 atoms, 75 k-points, 400-point k-mesh for the density of states): 56 s on 16 vCPUs (Intel Xeon)."]}}